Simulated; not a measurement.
{"formula": "Ba3(AsO4)2", "space_group": "R-3m", "property": "point defect", "of": {"defect": "F on O's site", "site": ["O", "6c", 0, 0, 0.3279]}, "method": {"name": "r²SCAN supercell at one k-point, searched from several starting structures in PBEsol, relaxed in VASP, given its energies by single points in our DFT code, corrected for its size, and set against HSE06's band edges", "program": "VASP 6.6.1 for the supercells' structures, with our DFT code for their energies, our DFT code for the band edges and the permittivity, and pydefect 0.10.1 for the correction", "known_error": "Twenty donors' levels were 0.15 eV from measured ones on average, but the seven deeper than 0.1 eV were 0.4 off and the worst 1.4; formation energies were 0.5 eV off for Schottky and Frenkel pairs, nearly all in halides, and a like calculation of neutral oxygen vacancies was 0.8 eV off. All those tests but the oxygen vacancies' had VASP's energies for the supercells, and not our DFT code's. The cells weren't relaxed again in our DFT code, which would usually change the energies only slightly. A capture's relaxation and emission peak are more sensitive to that."}, "notes": ["Charges from +1 to −1 were calculated, in a supercell of 52 atoms whose images lie 9.7 Å apart. There, at one mean-value k-point, away from Γ, VASP relaxed twelve defect structures with PBEsol, and then, with r²SCAN, the best at each charge that the defect held. A relaxation stops, often at its first step in the second functional, once it is predicted to gain under 4 meV more in the first or 8 meV in the second, and that gain is counted. One that runs out of steps may have up to 50 meV left. The size correction (after Kumagai and Oba) uses a static permittivity of 10 to 23 by axis. Of two sites it is on the one that is lowest at a charge of +1, by 0.22 eV in PBEsol. Its other charges were started only there, and on another site its levels may differ.", "The remaining notes are on the crystal's structure and ground state.", "The gap in r²SCAN is typically 20 to 30% too narrow, by our tests."], "caution": "Some of these results are doubtful; see the notes after them.", "values": {"host_band_gap_eV": 6.28, "stable_charges": [1, -1], "transition_levels": [{"charges": "+1/-1", "above_valence_band_eV": 3.66, "below_conduction_band_eV": 2.62}], "formation_energy_with_fermi_level_at_valence_band_top_eV": {"+1": -2.2, "0": 1.92, "-1": 5.11}, "formation_energy_with_fermi_level_in_mid_gap_eV": 0.94, "growth_for_these_energies": {"favours_the_defect": "most", "chemical_potentials_from_elements_at_0_K_eV": {"F": -3.67, "O": -2.15}, "in_equilibrium_with": ["elemental As", "solid BaF₂ from the Materials Project", "solid Ba₂As₆O₁₁ from the Materials Project"]}, "capture_of_a_carrier": {"charge_before": -1, "captures": "hole", "zero_phonon_line_eV": 3.2, "relaxation_energy_eV": 1.47, "mean_phonon_energy_meV": 49, "huang_rhys_factor": 29.8, "classical_barrier_to_nonradiative_capture_eV": 0.51, "emission_peak_if_radiative_eV": 1.73, "emission_width_at_300_K_eV": 0.74}}, "structure": {"cell": {"a": 5.783, "c": 21.291}, "sites": [["Ba", "3a", 0, 0, 0], ["Ba", "6c", 0, 0, 0.2061], ["As", "6c", 0, 0, 0.4071], ["O", "6c", 0, 0, 0.3279], ["O", "18h", 0.1595, 0.8405, 0.5659]], "relaxed_in": "r²SCAN", "starting_structure": "a measured one from the Crystallography Open Database"}, "ground_state": {"method": "r²SCAN", "program": "our DFT code", "energy_above_hull_meV_per_atom": 0, "magnetic_order": "none"}, "notes_on_the_results": {"notes": ["Aligned by the mean electrostatic potential, HSE06's valence-band top lies 0.82 eV below r²SCAN's, and its conduction-band bottom 0.34 eV above r²SCAN's, whose gap is 5.12 eV with the supercell's settings. Unless it is said below, a deep level stays put while those edges move, so its depth changes by that edge's shift.", "The formation energies and levels are from single points in our DFT code with r²SCAN, at the same k-point, on the structures that VASP relaxed: the perfect cell's and the defect's at charges of +1, 0 and −1. The elements' energies are our DFT code's too, as the chemical potentials are. The structures, the spins, the orbitals that decide which states count and the relaxation that follows a capture are VASP's. So are r²SCAN's own gap and band edges above, and the energy by which the perfect crystal traps a carrier, which therefore compares only roughly with the energies here.", "The level (+1/−1) takes more than one electron at once (negative U), and there the charge 0 lies 0.46 eV higher.", "At a charge of +1, it has 1 As at 1.80 Å, where O had 1 As at 1.69 Å. At a charge of −1, it has 2 As at 2.45 to 2.55 Å, 3 Ba at 2.53 to 2.86 Å and 3 O at 2.62 Å, where O had 1 As at 1.69 Å and 1 Ba at 2.59 Å, and lies 1.3 Å off the site.", "At a charge of −1 the defect can capture a hole from the valence-band top, which frees 3.20 eV. The atoms then move, by 4.0 amu^½ Å in mass-weighted distance, and give 1.47 eV to phonons, so the emission peaks at 1.73 eV. Of that relaxation, 0.48 eV is the correction for the cell's size, mostly for the ions' polarisation beyond it. The motion and its forces are only those within the cell. By the forces that set off that motion, the phonons' mean energy is 49 meV, and so the Huang–Rhys factor is 30. That makes the band 0.63 eV wide at half its height in the cold, and 0.74 eV at 300 K. The two states' parabolas cross 0.51 eV up, which is the classical barrier to capture without light. Any error in HSE06's gap passes into these energies. This capture is at the level (0/−1), 3.20 eV above the valence-band top and 3.08 eV below the conduction-band bottom. That isn't among the levels above, since the state at a charge of 0 misses being stable by 0.46 eV where it comes nearest. In that state, with one unpaired electron and 71% of the atoms' spin on one As, one O and one F, it has 2 As at 2.21 to 2.84 Å and 3 Ba at 2.58 to 2.97 Å, where O had 1 As at 1.69 Å and 1 Ba at 2.59 Å, and lies 0.9 Å off the site. Stiff modes rule the phonons' mean energy, so the Huang–Rhys factor is a lower bound. The hole is taken from its band's edge, though by this method it first traps itself in this crystal, by 0.98 eV, which would lower the zero-phonon line by as much. In our tests in GaN, this method's emission peaks were 0.15 to 0.9 eV too low.", "F₂ and O₂ are taken as no richer than at 1000 K and 1 bar, and all else is at 0 K. With the Fermi level less than 2.20 eV above the valence-band top, or less than 1.17 eV below the conduction-band bottom, its energy is below zero, so it would form until it had pushed the Fermi level back.", "Only the nearest neighbours are listed, so longer bonds may be left out. HSE06 often makes so wide a gap too narrow, by a few tenths of an eV or, in the widest, by over 2 eV, so levels may lie further from one edge or both than is given, and one just inside the true gap may be missed. The edges' error also passes into the formation energies of charged states, and of those with a shallow or localised carrier."]}, "run_times": {"this_property": ["Our DFT code, r²SCAN single point, 5 runs: from 7 s (13 atoms, 4×4×4 k-mesh) to 56 s (52 atoms, 1 k-point, spin-polarised) on 4 vCPUs, summing to 2.4 min.", "Our DFT code, HSE06 single point with band energies (13 atoms, 25 k-points, bands at 1 k-point): 20 s on 16 vCPUs (AMD EPYC).", "Our DFT code, r²SCAN single point with band energies (13 atoms, 108 k-points, bands at 4 k-points): 11 s on 4 vCPUs (AMD EPYC).", "Our DFT code, r²SCAN DFPT Γ-point phonons, permittivity and Born charges with their ground state (13 atoms, 4×4×4 k-mesh, further k-points of its own for the field's response): 24 s on 16 vCPUs (AMD EPYC).", "pydefect, finite-size charge corrections, 12 runs: 2 to 4 s each on 4 vCPUs, summing to 36 s.", "Its runs, timed or not, include those on the perfect crystal, and any on an element, but not those behind its hull of competing phases."]}}